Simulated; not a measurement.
{"formula": "Co4InS8", "space_group": "F-43m", "property": "electric field gradients and quadrupole couplings", "method": {"name": "r²SCAN", "program": "dft", "known_error": "In our tests on 74 crystals, none a known magnet or with a U, 83 quadrupole couplings lay typically 10% from the measured ones, but small ones can be far off, and in four salts with nearly degenerate d orbitals Fe's Mössbauer splittings were mostly 1.6 to 3 times too large."}, "notes": ["The gradients are for atoms at rest. Vzz is the tensor's principal value of largest size. A coupling is the size of eQVzz/h, for the isotope's tabulated quadrupole moment Q (Stone, IAEA, INDC(NDS)-0833, 2021). A site's number counts its element's sites in the structure's order.", "Spin–orbit coupling is left out, which can move the gradients at and beside In. In our tests it moved some heavy elements' by next to nothing, and Bi's in Bi₂Se₃ by over half.", "The gradients are those of the magnetic state, whose order, uneven filling of the orbitals or slight distortion can give a site a gradient or an asymmetry that the structure's symmetry forbids. Where it makes a site's atoms differ, the largest is given. An NQR line leaves out the hyperfine field of that order, which would split it."], "caution": "Some of these results are doubtful; see the notes after them.", "values": {"sites": {"Co": {"Vzz_1e21_V_per_m2": -1.12, "asymmetry": 0.0, "Vzz_axis": "along ⟨111⟩", "isotope": "59Co", "quadrupole_coupling_size_MHz": 11.3, "highest_NQR_line_MHz": 2.43}, "In": {"Vzz_1e21_V_per_m2": 0.0}, "S1": {"Vzz_1e21_V_per_m2": 4.49, "asymmetry": 0.0, "isotope": "33S", "quadrupole_coupling_size_MHz": 7.54, "highest_NQR_line_MHz": 3.77}, "S2": {"Vzz_1e21_V_per_m2": -2.52, "asymmetry": 0.0, "isotope": "33S", "quadrupole_coupling_size_MHz": 4.23, "highest_NQR_line_MHz": 2.12}}}, "structure": {"cell": {"a": 9.714}, "sites": [["Co", "16e", 0.3791, 0.3791, 0.3791], ["In", "4a", 0, 0, 0], ["S", "16e", 0.1437, 0.1437, 0.1437], ["S", "16e", 0.6083, 0.6083, 0.6083]], "relaxed_in": "r²SCAN", "starting_structure": "a calculated one from the Alexandria database"}, "ground_state": {"method": "r²SCAN", "program": "dft", "energy_above_hull_meV_per_atom": 78, "magnetic_order": "ferromagnetic", "kind_of_order_is_decided_in_this_method": false}, "notes_on_the_results": {"notes": ["Among the atoms of Co, Vzz lies along 4 different directions.", "By Löwdin's projections, Co's d orbitals hold 7.74 electrons, and dxy + dx²−y² − (dxz + dyz)/2 − dz² is +0.04, with z along the axis of Vzz. These counts move charge from anions to cations, so they compare only between sites with like neighbours, and to about 0.03 electron. A positive imbalance makes Vzz more positive, but uneven p orbitals, which aren't counted, often outweigh it.", "At S1 and S2, a coarser mesh of k-points may change the gradient by up to a quarter, or by 0.04 × 10²¹ V/m² where it is small.", "The remaining notes are on the crystal's structure and ground state.", "The magnetic order is undecided, since the lowest states are too close to rank with confidence. DFT often gives a metal weak moments that the real one lacks, so this one's may not be real.", "The ground state's Fermi level lies less than 0.1 eV below a gap of about 0.8 eV, with 1 hole between them for every 13 atoms."]}, "run_times": {"this_property": ["r²SCAN single point with electric field gradients (13 atoms, 1,024 k-points, spin-polarised): 17 s on 16 vCPUs (AMD EPYC).", "r²SCAN single point with electric field gradients (13 atoms, 7×7×7 k-mesh, spin-polarised): 69 s on 4 vCPUs (Intel Xeon).", "r²SCAN single point (13 atoms, 7×7×7 k-mesh, spin-polarised): 2.2 min on 4 vCPUs (Intel Xeon).", "Together these used 18 vCPU-minutes."]}}